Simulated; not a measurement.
{"formula": "Y2Cu3", "space_group": "Cmcm", "property": "electric field gradients and quadrupole couplings", "method": {"name": "r²SCAN", "program": "dft", "known_error": "In our tests on 74 crystals, 83 quadrupole couplings of various elements lay typically 10% from the measured ones, and within 25% four times in five, though small ones can be far off."}, "notes": ["The gradients are for atoms at rest. Vzz is the tensor's principal value of largest size. A coupling is the size of eQVzz/h, for the isotope's tabulated quadrupole moment Q (Stone, IAEA, INDC(NDS)-0833, 2021). A site's number counts its element's sites in the structure's order."], "caution": "Some of these results are doubtful; see the notes after them.", "values": {"sites": {"Y1": {"Vzz_1e21_V_per_m2": -1.31, "asymmetry": 0.9}, "Y2": {"Vzz_1e21_V_per_m2": -0.23, "asymmetry": 0.2}, "Cu1": {"Vzz_1e21_V_per_m2": 6.15, "asymmetry": 0.11, "Vzz_axis": "along a", "isotope": "63Cu", "quadrupole_coupling_size_MHz": 32.7, "highest_NQR_line_MHz": 16.4}, "Cu2": {"Vzz_1e21_V_per_m2": 5.63, "asymmetry": 0.18, "Vzz_axis": "along a", "isotope": "63Cu", "quadrupole_coupling_size_MHz": 30.0, "highest_NQR_line_MHz": 15.1}, "Cu3": {"Vzz_1e21_V_per_m2": 5.58, "asymmetry": 0.04, "Vzz_axis": "along a", "isotope": "63Cu", "quadrupole_coupling_size_MHz": 29.7, "highest_NQR_line_MHz": 14.8}}}, "structure": {"cell": {"a": 3.651, "b": 25.572, "c": 4.204}, "sites": [["Y", "4c", 0, 0.0701, 0.25], ["Y", "4c", 0, 0.7977, 0.25], ["Cu", "4c", 0, 0.3835, 0.25], ["Cu", "4c", 0, 0.4771, 0.25], ["Cu", "4c", 0, 0.6699, 0.25]], "relaxed_in": "r²SCAN", "starting_structure": "a calculated one from the Alexandria database"}, "ground_state": {"method": "r²SCAN", "program": "dft", "energy_above_hull_meV_per_atom": 16, "magnetic_order": "none"}, "notes_on_the_results": {"notes": ["By Löwdin's projections, Cu1's d orbitals hold 9.72 electrons, and dxy + dx²−y² − (dxz + dyz)/2 − dz² is 0.00, with z along the axis of Vzz; Cu2's d orbitals hold 9.73 electrons, and dxy + dx²−y² − (dxz + dyz)/2 − dz² is −0.01, with z along the axis of Vzz; Cu3's d orbitals hold 9.71 electrons, and dxy + dx²−y² − (dxz + dyz)/2 − dz² is −0.01, with z along the axis of Vzz. These counts move charge from anions to cations, so they compare only between sites with like neighbours, and to about 0.03 electron. A positive imbalance makes Vzz more positive, but uneven p orbitals, which aren't counted, often outweigh it.", "At Y1 and Y2, a coarser mesh of k-points may change the gradient by up to a quarter, or by 0.04 × 10²¹ V/m² where it is small.", "Where the asymmetry is near 1, Vzz's sign and axis say little."]}, "run_times": {"this_property": ["r²SCAN single point with electric field gradients, 2 runs (10 atoms): 21 s (960 k-points) and 43 s (2,520 k-points) on 16 vCPUs (AMD EPYC).", "r²SCAN single point (10 atoms, 540 k-points): 64 s on 4 vCPUs (AMD EPYC).", "Together these used 21 vCPU-minutes."]}}